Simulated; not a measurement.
{"material": "amorphous In₀.₇Ti₀.₃O₁.₆₅ on GaN", "family": "amorphous insulators on GaN and silicon carbide", "design": {"channel": "GaN", "host": "In", "guest": "Ti", "share": 0.3, "nitrogen": 0}, "what": "one cell of amorphous In₀.₇Ti₀.₃O₁.₆₅", "formula": "In30Ti13O71", "method": "Quenched from the melt with the learned potential PET-MAD, which also gave the vibrations, and relaxed with its cell in r²SCAN (our DFT code). The gap with vibrations is from one snapshot, so its difference from the gap at rest is noisy. A gap is at Γ. It passes over one filled level for every 20 anions, and up to as many empty ones that are spread over fewer than ten atoms. The optical permittivity is from r²SCAN in VASP.", "check_against_measurements": {"summary": "Barriers for holes were compared with 18 photoemission values from three groups, mostly of simple oxides on GaN. A change of insulator within one group's values was 0.63 eV off, against 1.03 eV for predicting no change, but among the metal oxides alone it was hardly better than predicting no change. Barriers for electrons failed the same check (1.6 eV off, no better than no change), and oxynitrides, the interface's own dipole and the other properties are unchecked.", "properties": {"barrier for holes": {"bar": "missed, with an error in a change of 0.63 eV, where 0.5 was allowed and predicting no change gives 1.03", "least_change_taken_as_resolved": "0.65 eV"}}, "failed": {"barrier for electrons": "an error in a change of 1.63 eV, against a bar of 0.50 and 1.60 for predicting no change"}}, "known_limit": "Against 12 measured cases on GaN and SiC, ten of this method's conduction edges were within about 0.8 eV, as often high as low. MgO's was about 3 eV too low, and that of an oxide of Al and Ti 1.5 eV too high. So a change in the barrier for electrons between insulators was no better than predicting none.", "caveats": ["By our own rule, a cell is partly crystallised if its cations' strongest Bragg peak is over half a perfect crystal's. Glassy ones have 0.15 to 0.4 of it, and some lie between.", "The hybrid's gaps of these glasses can miss those of real films by about 2 eV either way. Silica's is 9.9 eV against a measured 8.9 (Afanas'ev and Stesmans, 2000), and MgO's barriers on GaN are 2.3 eV for holes and 0.1 for electrons, against a measured 1.2 and 2.8 (Supardan and colleagues, 2019)."], "quench_ps": 14.1, "partly_crystallised": false, "density_g_cm3": 5.852, "optical_permittivity_zz": 4.552, "gap_ev": {"r2scan": 2.344, "hse06": 3.324, "dielectric_dependent_pbe0": 3.783, "dielectric_dependent_pbe0_with_vibrations": 3.632}, "cations": {"In": {"anions_around": 5.6, "median_bond_angstrom": 2.164}, "Ti": {"anions_around": 5.538, "median_bond_angstrom": 1.95}}, "largest_force_left_ev_angstrom": 0.034, "structure_from_learned_potential": {"lattice_angstrom": [[11.434, 0.0, 0.0], [0.0, 11.434, 0.0], [0.0, 0.0, 11.434]], "sites_fractional": [["Ti", 0.8143, 0.5563, 0.729], ["In", 0.5511, 0.1849, 0.0515], ["In", 0.7981, 0.444, 0.9914], ["In", 0.2042, 0.0124, 0.7614], ["In", 0.3774, 0.7698, 0.574], ["O", 0.1898, 0.8131, 0.3208], ["O", 0.5834, 0.9414, 0.3993], ["O", 0.8577, 0.0037, 0.0208], ["In", 0.2843, 0.7521, 0.8739], ["O", 0.1977, 0.1083, 0.5964], ["O", 0.179, 0.5915, 0.24], ["O", 0.7437, 0.1558, 0.3887], ["In", 0.784, 0.6274, 0.1899], ["O", 0.1397, 0.4789, 0.0161], ["O", 0.0384, 0.9521, 0.6802], ["O", 0.3891, 0.0509, 0.7356], ["O", 0.5173, 0.3515, 0.7517], ["O", 0.1146, 0.3064, 0.777], ["O", 0.3889, 0.1273, 0.1139], ["In", 0.0264, 0.6155, 0.9821], ["O", 0.9004, 0.4286, 0.691], ["In", 0.6412, 0.2287, 0.7167], ["In", 0.8804, 0.7099, 0.4924], ["In", 0.7354, 0.9118, 0.126], ["O", 0.6307, 0.0555, 0.1482], ["O", 0.0064, 0.2458, 0.5906], ["Ti", 0.8788, 0.0346, 0.7101], ["O", 0.4232, 0.1181, 0.3733], ["O", 0.4158, 0.8721, 0.932], ["In", 0.1719, 0.2984, 0.9611], ["O", 0.9216, 0.8352, 0.8553], ["Ti", 0.1629, 0.2778, 0.6244], ["In", 0.6654, 0.9715, 0.5696], ["O", 0.7167, 0.5723, 0.5908], ["O", 0.7566, 0.2957, 0.1047], ["O", 0.0218, 0.0279, 0.3806], ["O", 0.8926, 0.3184, 0.903], ["Ti", 0.2075, 0.7423, 0.1778], ["O", 0.7256, 0.8002, 0.5275], ["Ti", 0.346, 0.2505, 0.2575], ["O", 0.924, 0.5219, 0.1206], ["In", 0.4978, 0.7457, 0.0528], ["O", 0.5234, 0.2794, 0.2199], ["In", 0.3873, 0.1046, 0.5548], ["In", 0.5459, 0.9529, 0.8252], ["O", 0.4805, 0.6319, 0.6751], ["O", 0.5524, 0.3673, 0.0012], ["O", 0.9978, 0.3337, 0.3186], ["O", 0.6926, 0.4513, 0.2773], ["In", 0.3191, 0.9697, 0.3093], ["In", 0.3873, 0.2285, 0.8072], ["O", 0.5614, 0.1384, 0.8719], ["O", 0.3369, 0.2834, 0.6249], ["O", 0.5436, 0.439, 0.4829], ["O", 0.1755, 0.9066, 0.9087], ["O", 0.0421, 0.2583, 0.0851], ["In", 0.8826, 0.1791, 0.033], ["Ti", 0.9463, 0.2749, 0.7556], ["O", 0.8658, 0.6019, 0.8931], ["O", 0.4563, 0.5237, 0.1771], ["O", 0.0548, 0.7817, 0.5199], ["O", 0.831, 0.7581, 0.0677], ["O", 0.6481, 0.8455, 0.958], ["O", 0.2306, 0.1355, 0.3011], ["O", 0.8003, 0.9013, 0.3075], ["Ti", 0.7895, 0.7624, 0.9032], ["O", 0.7031, 0.704, 0.775], ["O", 0.9167, 0.6637, 0.6679], ["In", 0.3635, 0.4464, 0.5191], ["In", 0.0147, 0.9152, 0.0035], ["In", 0.3273, 0.4961, 0.0483], ["O", 0.6111, 0.7734, 0.2014], ["O", 0.8108, 0.194, 0.6945], ["O", 0.1222, 0.0113, 0.114], ["O", 0.7951, 0.3829, 0.463], ["O", 0.2469, 0.1401, 0.8983], ["O", 0.309, 0.6834, 0.0512], ["In", 0.1478, 0.6506, 0.4181], ["Ti", 0.6803, 0.4914, 0.4448], ["In", 0.2891, 0.0025, 0.0313], ["Ti", 0.6324, 0.7905, 0.3721], ["O", 0.469, 0.5965, 0.9258], ["O", 0.0765, 0.759, 0.0879], ["O", 0.3346, 0.3507, 0.3695], ["Ti", 0.8599, 0.033, 0.3735], ["O", 0.8887, 0.1292, 0.2283], ["O", 0.3355, 0.377, 0.906], ["O", 0.3414, 0.8687, 0.1628], ["O", 0.7498, 0.6526, 0.3644], ["O", 0.6707, 0.5486, 0.0709], ["O", 0.7361, 0.9781, 0.752], ["In", 0.9754, 0.4063, 0.4965], ["In", 0.1203, 0.9553, 0.5083], ["In", 0.8141, 0.2979, 0.2872], ["Ti", 0.6113, 0.7024, 0.6396], ["O", 0.6954, 0.4681, 0.8291], ["O", 0.2524, 0.8195, 0.7019], ["O", 0.9828, 0.5739, 0.421], ["O", 0.5377, 0.8597, 0.6618], ["O", 0.3127, 0.9305, 0.4902], ["O", 0.8498, 0.0098, 0.5419], ["O", 0.161, 0.4119, 0.5395], ["In", 0.0694, 0.1415, 0.2327], ["In", 0.0835, 0.4318, 0.1903], ["O", 0.1303, 0.661, 0.8399], ["O", 0.5705, 0.1256, 0.5872], ["In", 0.0568, 0.7699, 0.7154], ["Ti", 0.5767, 0.4324, 0.1616], ["In", 0.5891, 0.1116, 0.3152], ["Ti", 0.5412, 0.4633, 0.8707], ["O", 0.5269, 0.7165, 0.4591], ["O", 0.257, 0.3402, 0.1479], ["O", 0.2963, 0.6174, 0.5099], ["O", 0.9687, 0.1165, 0.8194]]}, "structure_after_r2scan": {"lattice_angstrom": [[11.733, 0.355, 0.023], [0.355, 11.038, 0.266], [0.023, 0.266, 11.417]], "sites_fractional": [["Ti", 0.8248, 0.5641, 0.7201], ["In", 0.4981, 0.201, 0.0469], ["In", 0.8027, 0.4628, 0.9795], ["In", 0.1889, 0.011, 0.7574], ["In", 0.3801, 0.7657, 0.574], ["O", 0.1741, 0.8556, 0.3137], ["O", 0.5963, 0.9474, 0.3915], ["O", 0.8533, 0.0217, 0.004], ["In", 0.2866, 0.7308, 0.8747], ["O", 0.2049, 0.1133, 0.5908], ["O", 0.1681, 0.602, 0.2605], ["O", 0.7425, 0.1489, 0.3843], ["In", 0.7839, 0.6551, 0.1735], ["O", 0.139, 0.4769, 0.0155], ["O", 0.0493, 0.9443, 0.6559], ["O", 0.3768, 0.0388, 0.7363], ["O", 0.5109, 0.3517, 0.7522], ["O", 0.114, 0.3083, 0.7759], ["O", 0.3815, 0.088, 0.13], ["In", 0.0243, 0.6281, 0.9776], ["O", 0.9038, 0.4261, 0.6851], ["In", 0.6418, 0.2159, 0.7344], ["In", 0.8901, 0.7291, 0.4652], ["In", 0.7135, 0.9333, 0.0856], ["O", 0.632, 0.0896, 0.1341], ["O", 0.008, 0.2391, 0.599], ["Ti", 0.8973, 0.007, 0.7147], ["O", 0.4324, 0.1306, 0.3815], ["O", 0.4113, 0.8533, 0.9448], ["In", 0.1607, 0.293, 0.9594], ["O", 0.9345, 0.8569, 0.8332], ["Ti", 0.1607, 0.2813, 0.6232], ["In", 0.6726, 0.967, 0.5707], ["O", 0.7236, 0.5651, 0.5861], ["O", 0.7646, 0.3243, 0.1108], ["O", 0.0209, 0.0487, 0.3993], ["O", 0.901, 0.3191, 0.9028], ["Ti", 0.1883, 0.7546, 0.1926], ["O", 0.7196, 0.7905, 0.5221], ["Ti", 0.3438, 0.2778, 0.2949], ["O", 0.9217, 0.5362, 0.114], ["In", 0.4672, 0.737, 0.095], ["O", 0.4992, 0.2934, 0.2111], ["In", 0.3884, 0.0971, 0.5576], ["In", 0.5169, 0.9408, 0.8193], ["O", 0.501, 0.594, 0.6801], ["O", 0.5601, 0.3797, 0.99], ["O", 0.9958, 0.3317, 0.3191], ["O", 0.6697, 0.4406, 0.2828], ["In", 0.3346, 0.9886, 0.2958], ["In", 0.3786, 0.2198, 0.8086], ["O", 0.5412, 0.1303, 0.8755], ["O", 0.3294, 0.2905, 0.6405], ["O", 0.5675, 0.4129, 0.5023], ["O", 0.1737, 0.8952, 0.908], ["O", 0.0442, 0.2646, 0.0928], ["In", 0.8825, 0.1921, 0.0471], ["Ti", 0.9492, 0.2613, 0.7572], ["O", 0.8724, 0.6148, 0.8767], ["O", 0.4655, 0.5506, 0.1569], ["O", 0.0783, 0.7602, 0.5139], ["O", 0.8236, 0.782, 0.0381], ["O", 0.6455, 0.8667, 0.9312], ["O", 0.2313, 0.1526, 0.3188], ["O", 0.8437, 0.8768, 0.3372], ["Ti", 0.7837, 0.7996, 0.8647], ["O", 0.7016, 0.7075, 0.763], ["O", 0.9118, 0.6789, 0.6496], ["In", 0.4067, 0.4479, 0.5639], ["In", 0.0125, 0.9273, 0.995], ["In", 0.3221, 0.4909, 0.0525], ["O", 0.6179, 0.7924, 0.1952], ["O", 0.8121, 0.1756, 0.7241], ["O", 0.1204, 0.0135, 0.1102], ["O", 0.7984, 0.372, 0.4595], ["O", 0.2404, 0.1297, 0.896], ["O", 0.2819, 0.6811, 0.0608], ["In", 0.1541, 0.5986, 0.444], ["Ti", 0.683, 0.4861, 0.4435], ["In", 0.2816, 0.9855, 0.0267], ["Ti", 0.6326, 0.7868, 0.3715], ["O", 0.4211, 0.5792, 0.9029], ["O", 0.0595, 0.7646, 0.0942], ["O", 0.344, 0.3716, 0.4094], ["Ti", 0.8692, 0.0276, 0.3811], ["O", 0.8945, 0.1248, 0.2285], ["O", 0.3429, 0.3237, 0.9588], ["O", 0.3433, 0.8455, 0.1828], ["O", 0.747, 0.6471, 0.3522], ["O", 0.6726, 0.5661, 0.0678], ["O", 0.753, 0.9415, 0.7493], ["In", 0.9649, 0.4032, 0.495], ["In", 0.1401, 0.9379, 0.4866], ["In", 0.8184, 0.299, 0.2884], ["Ti", 0.6147, 0.6912, 0.6317], ["O", 0.6973, 0.4765, 0.8225], ["O", 0.2601, 0.8123, 0.7025], ["O", 0.9782, 0.5736, 0.4113], ["O", 0.5307, 0.8495, 0.6549], ["O", 0.3263, 0.9295, 0.4791], ["O", 0.8506, 0.9999, 0.5511], ["O", 0.1416, 0.4229, 0.5353], ["In", 0.076, 0.1406, 0.2406], ["In", 0.0766, 0.4419, 0.1938], ["O", 0.1323, 0.6492, 0.835], ["O", 0.5677, 0.1157, 0.6097], ["In", 0.0655, 0.7556, 0.7006], ["Ti", 0.5877, 0.4422, 0.1461], ["In", 0.5908, 0.1268, 0.3056], ["Ti", 0.5413, 0.4773, 0.8459], ["O", 0.5307, 0.7062, 0.4593], ["O", 0.2553, 0.3684, 0.1856], ["O", 0.3084, 0.6079, 0.5278], ["O", 0.9995, 0.0982, 0.8089]]}, "run_times": ["r²SCAN and HSE06 on the channel's crystal in our DFT code (4 atoms): 11 s on 16 vCPUs (Intel Xeon).", "melt, quench and vibrations of the glass with PET-MAD, 6 runs (114 atoms): 1,608 to 2,922 s each on 4 vCPUs (AMD EPYC, Intel Xeon).", "r²SCAN relaxation of the glass in our DFT code, 6 runs (114 atoms): 262 to 987 s each on 16 vCPUs (AMD EPYC, Intel Xeon).", "levels of the glass in our DFT code, once with HSE06 and twice with dielectric-dependent PBE0, 6 runs (114 atoms): 445 to 1,328 s each on 16 vCPUs (AMD EPYC, Intel Xeon).", "melt and quench of the insulator on the channel with PET-MAD, 10 runs (291 atoms): 790 to 1,537 s each on 16 vCPUs (AMD EPYC, Intel Xeon).", "r²SCAN relaxation of the stack in our DFT code, 10 runs (381 atoms): 541 to 957 s each on 16 vCPUs (AMD EPYC, Intel Xeon)."]}